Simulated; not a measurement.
{"formula": "MgAl2O4", "space_group": "R3m", "property": "band gap under pressure", "method": {"name": "r²SCAN, from cells of slightly less and more volume with the shape and atoms relaxed, at 0 K", "program": "dft", "known_error": "In our tests of r²SCAN on nine mostly stiff crystals without moments, the gap's dE/d ln V was on average 1.0 eV from the measured one and its dE/dP 7 meV per GPa, though a soft crystal's error per GPa can be many times that."}, "notes": ["The remaining notes are on the crystal's structure and ground state.", "The gap in r²SCAN is typically 20 to 30% too narrow, by our tests."], "values": {"gap_slope_with_pressure_meV_per_GPa": 45.2, "gap_slope_with_log_volume_eV": -9.03, "least_direct_gap_slope_with_log_volume_eV": -8.99, "hydrostatic_bulk_modulus_GPa": 200}, "measured": ["Measured on MgAl2O4 (spinel, Fd-3m): bulk modulus 195 GPa (298 K).", "Measured on MgAl2O4 (spinel, Fd-3m): bulk modulus 192 GPa (single crystal, 300 K, high-pressure single-crystal X-ray diffraction).", "Measured on MgAl2O4 (spinel, Fd-3m): bulk modulus 202 GPa (adiabatic)."], "structure": {"cell": {"a": 5.714, "c": 56.018}, "sites": [["Mg", "3a", 0, 0, 0], ["Mg", "3a", 0, 0, 0.0605], ["Mg", "3a", 0, 0, 0.2493], ["Mg", "3a", 0, 0, 0.3112], ["Mg", "3a", 0, 0, 0.4044], ["Mg", "3a", 0, 0, 0.4989], ["Mg", "3a", 0, 0, 0.5618], ["Mg", "3a", 0, 0, 0.8117], ["Al", "3a", 0, 0, 0.1558], ["Al", "3a", 0, 0, 0.6554], ["Al", "3a", 0, 0, 0.7496], ["Al", "3a", 0, 0, 0.9056], ["Al", "9b", 0.1645, 0.8355, 0.1139], ["Al", "9b", 0.164, 0.836, 0.3634], ["Al", "9b", 0.1664, 0.8336, 0.8639], ["Al", "9b", 0.1666, 0.8334, 0.6139], ["O", "3a", 0, 0, 0.0961], ["O", "3a", 0, 0, 0.2145], ["O", "3a", 0, 0, 0.3453], ["O", "3a", 0, 0, 0.4635], ["O", "3a", 0, 0, 0.5962], ["O", "3a", 0, 0, 0.7174], ["O", "3a", 0, 0, 0.8463], ["O", "3a", 0, 0, 0.9648], ["O", "9b", 0.146, 0.854, 0.6774], ["O", "9b", 0.1484, 0.8516, 0.9274], ["O", "9b", 0.149, 0.851, 0.1774], ["O", "9b", 0.1631, 0.8369, 0.4282], ["O", "9b", 0.1795, 0.8205, 0.0481], ["O", "9b", 0.1849, 0.8151, 0.2999], ["O", "9b", 0.1848, 0.8152, 0.5501], ["O", "9b", 0.1857, 0.8143, 0.8004]], "relaxed_in": "r²SCAN", "starting_structure": "a calculated one from the Materials Project"}, "ground_state": {"method": "r²SCAN", "program": "dft", "energy_above_hull_meV_per_atom": 7, "band_gap_eV": 5.66, "magnetic_order": "none"}, "notes_on_the_results": {"notes": ["With 2% less and more volume (steps of 0.02 in ln V), and the shape and atoms relaxed, the pressure changes by +4.16 and −3.84 GPa, which is a bulk modulus of 200 GPa. Each 1% of volume changes a by 0.33% and c by 0.33%.", "The r²SCAN gap changes by +182 meV when squeezed and by −179 meV when stretched, so dE/d ln V is −9.03 eV and dE/dP is 45.2 meV per GPa.", "The least direct gap changes by +182 meV when squeezed and by −178 meV when stretched, so its dE/d ln V is −8.99 eV and its dE/dP is 45.0 meV per GPa.", "The remaining notes are on the crystal's structure and ground state.", "The crystal lies 7 meV per atom above another structure of this formula, a measured one (COD 9005807) in space group Fd-3m."]}, "run_times": {"this_property": ["r²SCAN relaxation in a fixed cell, 5 runs (56 atoms, 100 k-points): from 23 s (1 step) to 80 s (5 steps) on 16 vCPUs, summing to 3.6 min.", "r²SCAN single point with band energies, 3 runs (56 atoms, 16 k-points, bands at 18 k-points): 16 to 27 s each on 16 vCPUs, summing to 60 s.", "Together these used 74 vCPU-minutes."]}}